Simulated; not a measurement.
{"formula": "ScHf5", "space_group": "P-62m", "property": "Bader charges", "method": {"name": "r²SCAN, with Bader's analysis of the density", "program": "our DFT code", "known_error": "In our tests on over 100 crystals, our DFT code's and VASP's mean charges of an element differed by 0.01 e in the median, and by about 0.3 e at most, in perchlorates, where our DFT code's match a calculation with all the electrons."}, "notes": ["Sites are numbered by element in the order of the structure's list, and are given only where an element's atoms differ by 0.05 e or more.", "A Bader charge is not an oxidation state: in a salt it's usually smaller, and in an alloy it also counts how the atoms share the space.", "Our own script averages the atoms' charges, and gives any maximum of the density on a bond between two like atoms of a non-metal or metalloid to those atoms.", "Electrons between the atoms, as in an electride, count as an atom's unless the density has a maximum there.", "The values leave out spin–orbit coupling."], "structure": {"cell": {"a": 5.568, "c": 5.035}, "sites": [["Sc", "1a", 0, 0, 0], ["Hf", "2c", "1/3", "2/3", 0], ["Hf", "3g", 0.339, 0, 0.5]], "relaxed_in": "r²SCAN", "starting_structure": "a calculated one from the Materials Project"}, "values": {"mean_charges_e": {"Sc": 1.25, "Hf": -0.24}, "charges_of_unlike_sites_e": {"Hf1": -0.31, "Hf2": -0.2}, "mean_basin_volumes_Å3": {"Sc": 12.8, "Hf": 24.4}, "electrons_outside_the_atoms_per_formula_unit": 0.05}, "ground_state": {"method": "r²SCAN", "program": "our DFT code", "energy_above_hull_meV_per_atom": 0, "magnetic_order": "none"}, "notes_on_the_results": {"notes": ["The density has maxima away from the nuclei, whose 0.05 electrons per formula unit belong to no atom."]}, "run_times": {"this_property": ["Our DFT code, r²SCAN single point with Bader charges (6 atoms, 810 k-points): 50 s on 4 vCPUs (AMD EPYC)."]}}